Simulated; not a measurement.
{"formula": "ScTi5N4", "space_group": "C2/m", "property": "electric field gradients and quadrupole couplings", "method": {"name": "r²SCAN", "program": "dft", "known_error": "In our tests on 74 crystals, 83 quadrupole couplings of various elements lay typically 10% from the measured ones, and within 25% four times in five, though small ones can be far off."}, "notes": ["The gradients are for atoms at rest. Vzz is the tensor's principal value of largest size. A coupling is the size of eQVzz/h, for the isotope's tabulated quadrupole moment Q (Stone, IAEA, INDC(NDS)-0833, 2021). A site's number counts its element's sites in the structure's order."], "caution": "Some of these results are doubtful; see the notes after them.", "values": {"sites": {"Sc": {"Vzz_1e21_V_per_m2": -2.52, "asymmetry": 0.21, "Vzz_axis": "towards a neighbouring N", "isotope": "45Sc", "quadrupole_coupling_size_MHz": 13.4, "highest_NQR_line_MHz": 2.85}, "Ti1": {"Vzz_1e21_V_per_m2": 4.7, "asymmetry": 0.07, "isotope": "49Ti", "quadrupole_coupling_size_MHz": 28.1, "highest_NQR_line_MHz": 6.01}, "Ti2": {"Vzz_1e21_V_per_m2": 2.43, "asymmetry": 0.06, "isotope": "49Ti", "quadrupole_coupling_size_MHz": 14.5, "highest_NQR_line_MHz": 3.11}, "Ti3": {"Vzz_1e21_V_per_m2": -2.69, "asymmetry": 0.25, "isotope": "49Ti", "quadrupole_coupling_size_MHz": 16.1, "highest_NQR_line_MHz": 3.43}, "N1": {"Vzz_1e21_V_per_m2": -0.84, "asymmetry": 0.16, "isotope": "14N", "quadrupole_coupling_size_MHz": 0.416, "highest_NQR_line_MHz": 0.329}, "N2": {"Vzz_1e21_V_per_m2": -0.25, "asymmetry": 0.96, "isotope": "14N", "quadrupole_coupling_size_MHz": 0.122, "highest_NQR_line_MHz": 0.12}}}, "structure": {"cell": {"a": 12.901, "b": 3.045, "c": 6.152, "beta": 105.17}, "sites": [["Sc", "2a", 0, 0, 0], ["Ti", "2c", 0, 0, 0.5], ["Ti", "4i", 0.3268, 0, 0.6802], ["Ti", "4i", 0.3366, 0, 0.1496], ["N", "4i", 0.172, 0, 0.0894], ["N", "4i", 0.4944, 0, 0.7346]], "relaxed_in": "r²SCAN", "starting_structure": "a calculated one from the Alexandria database"}, "ground_state": {"method": "r²SCAN", "program": "dft", "energy_above_hull_meV_per_atom": 67, "magnetic_order": "none"}, "notes_on_the_results": {"notes": ["At Ti1, Ti2, Ti3, N1 and N2, a coarser mesh of k-points may change the gradient by up to a quarter, or by 0.04 × 10²¹ V/m² where it is small.", "Where the asymmetry is near 1, Vzz's sign and axis say little."]}, "run_times": {"this_property": ["r²SCAN single point with electric field gradients, 2 runs (10 atoms): 18 s (1,617 k-points) and 36 s (3,402 k-points) on 16 vCPUs (AMD EPYC)."]}}